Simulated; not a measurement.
{"formula": "LaNi2BiAs", "space_group": "P4/nmm", "property": "Bader charges", "method": {"name": "r²SCAN, with Bader's analysis of the density", "program": "our DFT code", "known_error": "In our tests on over 100 crystals, our DFT code's and VASP's mean charges of an element differed by 0.01 e in the median, and by about 0.3 e at most, in perchlorates, where our DFT code's match a calculation with all the electrons."}, "notes": ["Sites are numbered by element in the order of the structure's list, and are given only where an element's atoms differ by 0.05 e or more.", "A Bader charge is not an oxidation state: in a salt it's usually smaller, and in an alloy it also counts how the atoms share the space.", "Our own script averages the atoms' charges, and gives any maximum of the density on a bond between two like atoms of a non-metal or metalloid to those atoms.", "Electrons between the atoms, as in an electride, count as an atom's unless the density has a maximum there.", "The values leave out spin–orbit coupling."], "values": {"mean_charges_e": {"La": 1.55, "Ni": -0.23, "Bi": -0.48, "As": -0.61}, "charges_of_unlike_sites_e": {"Ni1": -0.29, "Ni2": -0.17}, "mean_basin_volumes_Å3": {"La": 21.9, "Ni": 14.7, "Bi": 26.9, "As": 19.8}}, "structure": {"origin_choice": 2, "cell": {"a": 4.464, "c": 9.814}, "sites": [["La", "2c", 0.25, 0.25, 0.2664], ["Ni", "2a", 0.75, 0.25, 0], ["Ni", "2c", 0.25, 0.25, 0.5925], ["Bi", "2c", 0.25, 0.25, 0.8641], ["As", "2b", 0.75, 0.25, 0.5]], "relaxed_in": "r²SCAN", "starting_structure": "a calculated one, made by putting other elements into a structure from the Materials Project or the Crystallography Open Database and relaxing it with the learned potential PET-OMat"}, "ground_state": {"method": "r²SCAN", "program": "our DFT code", "energy_above_hull_meV_per_atom": 62, "magnetic_order": "none"}, "run_times": {"this_property": ["Our DFT code, r²SCAN single point with Bader charges (10 atoms, 486 k-points): 36 s on 4 vCPUs (AMD EPYC)."]}}